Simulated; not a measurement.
{"formula": "C5H9NO5Rh", "space_group": "P-1", "property": "spin–orbit splittings at the band edges", "method": {"name": "r²SCAN with spin–orbit coupling", "program": "dft", "known_error": "In our tests on 11 semiconductors with no atom heavier than tellurium, r²SCAN's split-off energies were typically 5% under the measured ones (in Carrier and Wei, arXiv:cond-mat/0403409), while its gaps are usually too narrow, and its spin splittings have had only one test against measurement (Sakano et al., arXiv:1205.3005)."}, "notes": ["The bands, and so the gap, were made self-consistent with spin–orbit coupling, with no atom moved.", "The crystal has an inversion, which with time reversal keeps every level twofold, so no band's spins are split.", "Coordinates of k are in the reciprocal axes of the conventional cell.", "The remaining notes are on the crystal's structure and ground state.", "In a crystal of molecules, the gap in r²SCAN+rVV10 was typically 35 to 45% narrower than by G₀W₀ in our tests."], "values": {"r²SCAN_gap_without_the_coupling_eV": 2.32, "r²SCAN_gap_with_the_coupling_eV": 2.26, "valence_top_at": "zone-boundary point k = (0.5, 0, 0)", "conduction_bottom_at": "zone-boundary point k = (0, 0.5, −0.5)", "valence_spin_splitting_meV": 0, "valence_spin_splitting_coefficient_α_eV_Å": 0, "conduction_spin_splitting_meV": 0, "conduction_spin_splitting_coefficient_α_eV_Å": 0}, "structure": {"cell": {"a": 6.418, "b": 7.065, "c": 9.641, "alpha": 97.08, "beta": 97.9, "gamma": 112.32}, "sites": [["N", "2i", 0.1837, 0.2361, 0.4795], ["H", "2i", 0.0689, 0.7576, 0.4073], ["H", "2i", 0.0327, 0.6391, 0.1444], ["H", "2i", 0.1068, 0.1224, 0.2648], ["H", "2i", 0.1943, 0.2639, 0.6978], ["H", "2i", 0.1801, 0.4801, 0.6275], ["H", "2i", 0.2872, 0.414, 0.0636], ["H", "2i", 0.4111, 0.1108, 0.5618], ["H", "2i", 0.4413, 0.1819, 0.3919], ["H", "2i", 0.4586, 0.6236, 0.4503], ["Rh", "2i", 0.3809, 0.9376, 0.883], ["C", "2i", 0.0413, 0.1776, 0.3537], ["C", "2i", 0.1179, 0.3103, 0.6071], ["C", "2i", 0.1718, 0.7478, 0.1026], ["C", "2i", 0.3493, 0.2902, 0.0453], ["C", "2i", 0.4073, 0.225, 0.4961], ["O", "2i", 0.1324, 0.7413, 0.9696], ["O", "2i", 0.1529, 0.8183, 0.6639], ["O", "2i", 0.2678, 0.1682, 0.9256], ["O", "2i", 0.3535, 0.8627, 0.1919], ["O", "2i", 0.4933, 0.286, 0.1469]], "relaxed_in": "r²SCAN+rVV10", "starting_structure": "a measured one from the Crystallography Open Database"}, "ground_state": {"method": "r²SCAN+rVV10", "program": "dft", "energy_above_hull_meV_per_atom": 201, "magnetic_order": "none"}, "notes_on_the_results": {"notes": ["Without the coupling, neither edge is a threefold level that lies clear of the other bands, so no split-off energy is given."]}, "run_times": {"this_property": ["r²SCAN single point, 2 runs (42 atoms): 7 s (24 k-points) and 28 s (120 k-points) on 16 vCPUs (Intel Xeon).", "r²SCAN single point with band energies, 2 runs (42 atoms, 24 k-points): 12 s (bands at 74 k-points) and 21 s (bands at 103 k-points) on 16 vCPUs.", "r²SCAN+SOC single point with band energies (42 atoms, 24 k-points, with a search for the band edges over many further k-points): 26 s on 16 vCPUs (Intel Xeon).", "Together these used 25 vCPU-minutes."]}}